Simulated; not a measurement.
{"formula": "Tl3UNp2Te6", "space_group": "C2/m", "property": "effective masses", "method": {"name": "r²SCAN+rVV10 without spin–orbit coupling or phonons, as the bare bands' conductivity masses, averaged over each edge's carriers at 300 K", "program": "The DFT code and BoltzTraP2 26.3.1", "known_error": "We have no test on magnets or on f bands, whose masses depend strongly on the functional."}, "notes": ["A carrier's mass is the harmonic mean over directions.", "The distance to the next band is the least at one k-point, among the states within 0.1 eV of the edge.", "A density-of-states mass is that of one band with both spins which would hold as many carriers.", "The moments are held in their order, which a real crystal may have lost at 300 K. Another order, even of nearly the same energy, can halve or double a heavy mass.", "In reality an actinide's 5f bands are much changed by spin–orbit coupling and by correlation, which are left out, so the figures for any edge that is made of them are only a rough guide.", "Coordinates of k are in the reciprocal axes of the conventional cell.", "The remaining notes are on the crystal's structure and ground state.", "A partly filled 5f shell has several states in r²SCAN, and a calculation can end in one that is up to 0.1 eV per atom above the lowest, with another gap and another ranking of the magnetic orders.", "The ground state's moments on uranium and neptunium are the spins alone, without the orbital moments that spin–orbit coupling brings. The real moments on uranium and neptunium, and their order, may be quite different, or they may vanish.", "With spin–orbit coupling a gap in r²SCAN+rVV10 is usually too narrow, so it needn't be nearer the real one than the gap without.", "r²SCAN+rVV10 can choose the wrong magnetic order, or give one to a crystal that really has none."], "caution": "Some of these results are doubtful; see the notes after them.", "values": {"electron_mass_mₑ": 0.52, "electron_masses_by_direction_mₑ": {"along a": 0.3, "along b": 0.46, "normal to the ab plane": 3.3}, "electron_density_of_states_mass_mₑ": 1.3, "effective_density_of_conduction_states_at_300_K_per_cm3": 3.7e+19, "conduction_bottom_at": "zone-boundary point k = (0.5, 0.5, −0.5)", "distance_to_the_next_conduction_band_of_its_spin_eV": 0.09, "distance_to_the_conduction_bottom_of_the_other_spin_eV": 0.55, "hole_mass_mₑ": 1.0, "hole_masses_by_direction_mₑ": {"at 3° from a": 0.66, "along b": 0.79, "at 3° from the normal to the ab plane": 8.1}, "hole_density_of_states_mass_mₑ": 0.72, "effective_density_of_valence_states_at_300_K_per_cm3": 1.5e+19, "valence_top_at": "zone-boundary point k = (0, 0, 0.5)", "distance_to_the_next_valence_band_of_its_spin_eV": 0.08, "distance_to_the_valence_top_of_the_other_spin_eV": 0.61}, "structure": {"cell": {"a": 7.825, "b": 13.519, "c": 8.506, "beta": 107.7}, "sites": [["Tl", "2a", 0, 0, 0], ["Tl", "4g", 0, 0.3337, 0], ["U", "2d", 0, 0.5, 0.5], ["Np", "4h", 0, 0.1668, 0.5], ["Te", "4i", 0.241, 0, 0.7213], ["Te", "8j", 0.2404, 0.3332, 0.7213]], "relaxed_in": "r²SCAN+rVV10", "starting_structure": "a calculated one from the Alexandria database"}, "ground_state": {"method": "r²SCAN+rVV10", "program": "dft", "energy_above_hull_meV_per_atom": 0, "magnetic_order": "ferromagnetic"}, "notes_on_the_results": {"notes": ["Spin–orbit coupling, which is left out, takes much of r²SCAN+rVV10's gap, so the real masses may be far from these, and even several times lighter.", "HSE06 puts the conduction bottom at zone-boundary point k = (0, 1, 0), so the electrons' masses may differ from these.", "The gap of these bands, 0.42 eV, is well under HSE06's, 0.86, so a light band's mass is probably too light.", "The remaining notes are on the crystal's structure and ground state.", "The gap depends on the magnetic order: on the k-points of the final runs in r²SCAN+rVV10, an order with opposed spins at +5.2 meV per U or Np atom has a gap about 0.4 eV wider than the given order's.", "In r²SCAN+rVV10, a gap as narrow as this crystal's is often half the real one, or less."]}, "run_times": {"this_property": ["r²SCAN+rVV10 single point with band energies, 6 runs (12 atoms, 128 k-points, spin-polarised): from 4.8 min (bands at 183 k-points) to 7.9 min (bands at 320 k-points) on 16 vCPUs (Intel Xeon), summing to 36 min.", "BoltzTraP2, band interpolation and Boltzmann transport (12 atoms, 9 bands, 741 irreducible k-points): 28 s on 4 vCPUs (AMD EPYC).", "Together these used 9.6 vCPU-hours."]}}